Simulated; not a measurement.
{"series": "Films of Al (fcc) with diffuse faces", "what_changes": "the face and the current's direction", "about": "These values are gathered from the members' own records, and the series may have further members that aren't given here. A pair of members is compared in the methods that have both. The methods disagree on it if two put it in opposite orders, each by more than any stated margin, and it's otherwise too close to tell if one is within that margin. Signs are counted likewise. A percentage is null where the mean size is within the margin. Agreement between methods doesn't show that they're right.", "quantities": [{"quantity": "the resistivity at 10 nm and 295 K, in µΩ cm", "methods_and_checks": ["Plane-wave PAW DFT, on perfect crystals, each at its functional's own 0 K lattice. Each film or square line is a flawless single crystal at 295 K, with the bulk's bands, and with walls that are assumed to scatter every electron diffusely. Grain boundaries, liners, surface states and confinement are left out, so the narrowest widths only show that model's limit. It's solved in the relaxation-time approximation, in which each state takes the transport time of the nearest patch of the Fermi surface in the bulk's full Boltzmann solution for scattering by phonons. A mean is over 192 evenly spread orientations, as for long grains in series. This model passed its lab check on elemental metals' films. With diffuse faces the main method differed from 16 measured rises in resistivity of thin single-crystal films, of 6 elemental metals and nearly all from one laboratory, by 39% on average (12 too low), where our limit for passing is 50%, and gave about half of the one magnet's. It differed from 12 less certain values by a factor of 1.5 on average. An earlier study of this model missed a stricter limit on more films. Lines are unchecked. No compound has a firm check. The indices count a conventional cell whose a, b and c are 3.99, 3.99 and 3.99 Å."], "members": [{"member": "(001), with the current along [110]", "r²SCAN": 5.29, "PBEsol": 5.24, "RPBE": 5.44}, {"member": "(001), with the current at right angles to [110]", "r²SCAN": 5.29, "PBEsol": 5.24, "RPBE": 5.44}, {"member": "(110), with the current along [1-10]", "r²SCAN": 3.74, "PBEsol": 3.95, "RPBE": 4.19}, {"member": "(110), with the current at right angles to [1-10]", "r²SCAN": 4.5, "PBEsol": 4.65, "RPBE": 4.9}, {"member": "(111), with the current along [10-1]", "r²SCAN": 4.66, "PBEsol": 4.64, "RPBE": 4.84}, {"member": "(111), with the current at right angles to [10-1]", "r²SCAN": 4.66, "PBEsol": 4.64, "RPBE": 4.84}], "agreement": {"margin": 0.05, "all methods": {"on_each_member's_sign": {"agree": 6, "disagree": 0}, "on_each_pair's_order": {"agree": 11, "disagree": 2, "too_close_to_tell": 2}}, "PBEsol against r²SCAN": {"on_each_member's_sign": {"agree": 6, "disagree": 0}, "on_each_pair's_order": {"agree": 11, "disagree": 0, "too_close_to_tell": 4}, "mean_difference": 0.0367, "mean_absolute_difference_as_percent_of_the_mean_size": 1.8, "mean_absolute_difference_in_changes_between_members_as_percent_of_their_mean_size": 18.8}, "RPBE against r²SCAN": {"on_each_member's_sign": {"agree": 6, "disagree": 0}, "on_each_pair's_order": {"agree": 11, "disagree": 2, "too_close_to_tell": 2}, "mean_difference": 0.252, "mean_absolute_difference_as_percent_of_the_mean_size": 5.4, "mean_absolute_difference_in_changes_between_members_as_percent_of_their_mean_size": 22.2}}}]}